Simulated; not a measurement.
{"formula": "NiPd4Zn3", "space_group": "P4/mmm", "property": "Bader charges", "method": {"name": "r²SCAN, with Bader's analysis of the density", "program": "our DFT code", "known_error": "In our tests on over 100 crystals, our DFT code's and VASP's mean charges of an element differed by 0.01 e in the median, and by about 0.3 e at most, in perchlorates, where our DFT code's match a calculation with all the electrons."}, "notes": ["A Bader charge is not an oxidation state: in a salt it's usually smaller, and in an alloy it also counts how the atoms share the space.", "Our own script averages the atoms' charges, and gives any maximum of the density on a bond between two like atoms of a non-metal or metalloid to those atoms.", "Electrons between the atoms, as in an electride, count as an atom's unless the density has a maximum there.", "The remaining notes are on the crystal's structure and ground state.", "r²SCAN can give a metal moments that are too large, or that the real one lacks, and can choose the wrong order."], "structure": {"cell": {"a": 4.313, "c": 5.856}, "sites": [["Ni", "1a", 0, 0, 0], ["Pd", "4i", 0, 0.5, 0.248], ["Zn", "1b", 0, 0, 0.5], ["Zn", "1c", 0.5, 0.5, 0], ["Zn", "1d", 0.5, 0.5, 0.5]], "relaxed_in": "r²SCAN", "starting_structure": "a calculated one from the Alexandria database"}, "values": {"mean_charges_e": {"Ni": 0.2, "Pd": -0.42, "Zn": 0.49}, "mean_basin_volumes_Å3": {"Ni": 11.2, "Pd": 16.2, "Zn": 10.9}}, "ground_state": {"method": "r²SCAN", "program": "our DFT code", "energy_above_hull_meV_per_atom": 37, "magnetic_order": "ferromagnetic"}, "run_times": {"this_property": ["Our DFT code, r²SCAN single point with Bader charges (8 atoms, 768 k-points, spin-polarised): 75 s on 4 vCPUs (AMD EPYC)."]}}